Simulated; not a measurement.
{"material": "amorphous Ga₀.₈Ta₀.₂O₁.₇ on GaN", "family": "amorphous insulators on GaN and silicon carbide", "design": {"channel": "GaN", "host": "Ga", "guest": "Ta", "share": 0.2, "nitrogen": 0}, "what": "one cell of amorphous Ga₀.₈Ta₀.₂O₁.₇", "formula": "Ga35Ta9O75", "method": "Quenched from the melt with the learned potential PET-MAD, which also gave the vibrations, and relaxed with its cell in r²SCAN (our DFT code). The gap with vibrations is from one snapshot, so its difference from the gap at rest is noisy. A gap is at Γ. It passes over one filled level for every 20 anions, and up to as many empty ones that are spread over fewer than ten atoms. The optical permittivity is from r²SCAN in VASP.", "check_against_measurements": {"summary": "Barriers for holes were compared with 18 photoemission values from three groups, mostly of simple oxides on GaN. A change of insulator within one group's values was 0.63 eV off, against 1.03 eV for predicting no change, but among the metal oxides alone it was hardly better than predicting no change. Barriers for electrons failed the same check (1.6 eV off, no better than no change), and oxynitrides, the interface's own dipole and the other properties are unchecked.", "properties": {"barrier for holes": {"bar": "missed, with an error in a change of 0.63 eV, where 0.5 was allowed and predicting no change gives 1.03", "least_change_taken_as_resolved": "0.65 eV"}}, "failed": {"barrier for electrons": "an error in a change of 1.63 eV, against a bar of 0.50 and 1.60 for predicting no change"}}, "known_limit": "Against 12 measured cases on GaN and SiC, ten of this method's conduction edges were within about 0.8 eV, as often high as low. MgO's was about 3 eV too low, and that of an oxide of Al and Ti 1.5 eV too high. So a change in the barrier for electrons between insulators was no better than predicting none.", "caveats": ["By our own rule, a cell is partly crystallised if its cations' strongest Bragg peak is over half a perfect crystal's. Glassy ones have 0.15 to 0.4 of it, and some lie between.", "The hybrid's gaps of these glasses can miss those of real films by about 2 eV either way. Silica's is 9.9 eV against a measured 8.9 (Afanas'ev and Stesmans, 2000), and MgO's barriers on GaN are 2.3 eV for holes and 0.1 for electrons, against a measured 1.2 and 2.8 (Supardan and colleagues, 2019)."], "quench_ps": 14.7, "partly_crystallised": false, "density_g_cm3": 5.431, "optical_permittivity_zz": 3.311, "gap_ev": {"r2scan": 3.206, "hse06": 4.356, "dielectric_dependent_pbe0": 5.627, "dielectric_dependent_pbe0_with_vibrations": 5.402}, "cations": {"Ga": {"anions_around": 4.343, "median_bond_angstrom": 1.879}, "Ta": {"anions_around": 5.556, "median_bond_angstrom": 1.959}}, "largest_force_left_ev_angstrom": 0.227, "structure_from_learned_potential": {"lattice_angstrom": [[11.747, 0.0, 0.0], [0.0, 11.747, 0.0], [0.0, 0.0, 11.747]], "sites_fractional": [["O", 0.522, 0.1227, 0.9145], ["Ga", 0.4053, 0.6472, 0.7082], ["O", 0.9555, 0.9091, 0.952], ["O", 0.3639, 0.7039, 0.0613], ["Ga", 0.6969, 0.1711, 0.1918], ["O", 0.9129, 0.5222, 0.6809], ["Ga", 0.9703, 0.4522, 0.955], ["O", 0.6806, 0.8008, 0.3201], ["O", 0.3258, 0.7221, 0.6003], ["Ga", 0.7652, 0.8579, 0.6541], ["O", 0.3889, 0.9212, 0.9531], ["O", 0.9394, 0.1539, 0.9865], ["O", 0.5252, 0.3908, 0.4811], ["O", 0.2608, 0.929, 0.5043], ["O", 0.0184, 0.1271, 0.7578], ["O", 0.7287, 0.3123, 0.2523], ["O", 0.9913, 0.5936, 0.4571], ["O", 0.9982, 0.7902, 0.1557], ["Ga", 0.5719, 0.6753, 0.3714], ["Ga", 0.0349, 0.2163, 0.4993], ["O", 0.287, 0.1223, 0.776], ["O", 0.4131, 0.2592, 0.6507], ["O", 0.149, 0.7917, 0.3583], ["O", 0.7727, 0.9681, 0.5384], ["O", 0.4175, 0.1526, 0.4226], ["Ga", 0.2609, 0.2262, 0.6568], ["Ta", 0.5012, 0.2437, 0.5246], ["O", 0.8841, 0.2088, 0.5876], ["Ga", 0.9185, 0.2095, 0.8431], ["Ga", 0.3664, 0.1802, 0.9081], ["O", 0.8123, 0.4677, 0.9138], ["Ga", 0.6229, 0.7441, 0.8433], ["O", 0.1515, 0.412, 0.3314], ["Ga", 0.1264, 0.9339, 0.5897], ["Ga", 0.7836, 0.5003, 0.7607], ["O", 0.3592, 0.1178, 0.0544], ["O", 0.9852, 0.2478, 0.3436], ["Ga", 0.4823, 0.0565, 0.3047], ["O", 0.9055, 0.8828, 0.3583], ["Ta", 0.7419, 0.4732, 0.2417], ["O", 0.5555, 0.6678, 0.2044], ["O", 0.1126, 0.028, 0.3469], ["O", 0.1801, 0.2413, 0.9278], ["Ga", 0.581, 0.5019, 0.5794], ["O", 0.1205, 0.4995, 0.894], ["Ta", 0.2864, 0.7535, 0.452], ["O", 0.0199, 0.356, 0.0836], ["Ga", 0.0929, 0.8883, 0.0287], ["O", 0.7316, 0.1314, 0.0388], ["Ga", 0.2386, 0.5308, 0.264], ["Ga", 0.0273, 0.3755, 0.2444], ["O", 0.7043, 0.4154, 0.6484], ["O", 0.3314, 0.0266, 0.2765], ["O", 0.1167, 0.5628, 0.6485], ["O", 0.1471, 0.1776, 0.1733], ["Ga", 0.26, 0.0638, 0.4155], ["Ga", 0.4901, 0.4328, 0.8514], ["O", 0.959, 0.5993, 0.0134], ["O", 0.5854, 0.9867, 0.3928], ["O", 0.6653, 0.4756, 0.1068], ["O", 0.2417, 0.5928, 0.4187], ["O", 0.6708, 0.598, 0.8044], ["Ga", 0.7488, 0.2638, 0.6463], ["Ta", 0.9593, 0.6334, 0.1623], ["O", 0.9754, 0.3527, 0.8234], ["O", 0.795, 0.6491, 0.1868], ["O", 0.3681, 0.3416, 0.8878], ["Ta", 0.6685, 0.7878, 0.1426], ["O", 0.9109, 0.4816, 0.2477], ["O", 0.1328, 0.9321, 0.7485], ["Ga", 0.9122, 0.0613, 0.6397], ["Ga", 0.2457, 0.0515, 0.1375], ["Ga", 0.9992, 0.863, 0.8087], ["O", 0.7693, 0.1945, 0.7925], ["O", 0.8237, 0.7262, 0.597], ["O", 0.618, 0.3506, 0.8761], ["O", 0.1904, 0.3518, 0.7148], ["O", 0.4727, 0.5051, 0.7068], ["O", 0.3654, 0.4936, 0.1944], ["Ga", 0.8641, 0.015, 0.0471], ["Ga", 0.0421, 0.4199, 0.6895], ["O", 0.2026, 0.181, 0.5162], ["Ga", 0.4921, 0.0222, 0.0402], ["Ta", 0.3354, 0.7763, 0.93], ["O", 0.9662, 0.0163, 0.172], ["O", 0.7793, 0.8945, 0.1068], ["O", 0.4189, 0.7527, 0.3752], ["Ta", 0.0468, 0.8847, 0.2846], ["O", 0.0286, 0.0501, 0.5388], ["O", 0.1473, 0.0359, 0.983], ["O", 0.8896, 0.9323, 0.7208], ["O", 0.6385, 0.1856, 0.5722], ["O", 0.0647, 0.7936, 0.5682], ["O", 0.6658, 0.7084, 0.9949], ["O", 0.467, 0.7425, 0.8206], ["O", 0.0501, 0.3691, 0.5396], ["Ga", 0.6743, 0.5411, 0.9659], ["Ga", 0.6564, 0.205, 0.913], ["Ga", 0.0246, 0.126, 0.2607], ["Ga", 0.0782, 0.209, 0.0366], ["O", 0.1085, 0.5869, 0.1992], ["O", 0.0048, 0.7115, 0.7746], ["O", 0.7724, 0.0726, 0.2914], ["O", 0.2872, 0.6445, 0.8171], ["O", 0.5477, 0.122, 0.1808], ["O", 0.6638, 0.5378, 0.3594], ["O", 0.6665, 0.8654, 0.7667], ["Ga", 0.4559, 0.5852, 0.1126], ["Ga", 0.1487, 0.07, 0.8315], ["O", 0.5079, 0.5393, 0.9668], ["O", 0.17, 0.7882, 0.9341], ["Ga", 0.1155, 0.4978, 0.4662], ["Ta", 0.9709, 0.6666, 0.5968], ["Ga", 0.2162, 0.3788, 0.8679], ["Ga", 0.1357, 0.6299, 0.8016], ["O", 0.5603, 0.6445, 0.5294], ["Ta", 0.7415, 0.946, 0.3809], ["O", 0.1732, 0.913, 0.1599], ["O", 0.5539, 0.8954, 0.113]]}, "structure_after_r2scan": {"lattice_angstrom": [[11.662, 0.359, 0.129], [0.359, 11.862, 0.288], [0.129, 0.288, 11.665]], "sites_fractional": [["O", 0.5169, 0.1222, 0.9064], ["Ga", 0.4077, 0.6435, 0.7147], ["O", 0.9372, 0.9237, 0.9479], ["O", 0.3581, 0.7097, 0.0636], ["Ga", 0.6988, 0.1802, 0.2362], ["O", 0.911, 0.5264, 0.6762], ["Ga", 0.9701, 0.4514, 0.9565], ["O", 0.6656, 0.8007, 0.3208], ["O", 0.3132, 0.7002, 0.6053], ["Ga", 0.7544, 0.8698, 0.6361], ["O", 0.3664, 0.9196, 0.9185], ["O", 0.9237, 0.1637, 0.9994], ["O", 0.5509, 0.3961, 0.4833], ["O", 0.2559, 0.9105, 0.4999], ["O", 0.0172, 0.1314, 0.767], ["O", 0.7525, 0.3211, 0.262], ["O", 0.9926, 0.5945, 0.4511], ["O", 0.0094, 0.7887, 0.1433], ["Ga", 0.5771, 0.6782, 0.3842], ["Ga", 0.0333, 0.2172, 0.4979], ["O", 0.2883, 0.127, 0.7772], ["O", 0.401, 0.2761, 0.5978], ["O", 0.1636, 0.7699, 0.3394], ["O", 0.7297, 0.9429, 0.4952], ["O", 0.4344, 0.0956, 0.4703], ["Ga", 0.2674, 0.2284, 0.6488], ["Ta", 0.5191, 0.2461, 0.4931], ["O", 0.8815, 0.2177, 0.5945], ["Ga", 0.9114, 0.2165, 0.8525], ["Ga", 0.3528, 0.1849, 0.9177], ["O", 0.8128, 0.4709, 0.9175], ["Ga", 0.6184, 0.7452, 0.8336], ["O", 0.1573, 0.4052, 0.3226], ["Ga", 0.1138, 0.9261, 0.5755], ["Ga", 0.7849, 0.5013, 0.7618], ["O", 0.3637, 0.0972, 0.0598], ["O", 0.9901, 0.2457, 0.3449], ["Ga", 0.4836, 0.0817, 0.3177], ["O", 0.912, 0.8636, 0.3473], ["Ta", 0.7546, 0.4786, 0.2475], ["O", 0.5548, 0.6799, 0.2018], ["O", 0.0977, 0.0084, 0.3453], ["O", 0.1987, 0.2508, 0.9544], ["Ga", 0.581, 0.4969, 0.5896], ["O", 0.1162, 0.497, 0.8899], ["Ta", 0.2816, 0.7349, 0.4542], ["O", 0.0186, 0.3505, 0.0794], ["Ga", 0.0793, 0.9096, 0.0306], ["O", 0.7126, 0.1342, 0.0705], ["Ga", 0.246, 0.5252, 0.262], ["Ga", 0.0369, 0.3613, 0.2376], ["O", 0.706, 0.4138, 0.6636], ["O", 0.3342, 0.0517, 0.2892], ["O", 0.115, 0.5597, 0.6493], ["O", 0.1262, 0.1656, 0.1793], ["Ga", 0.283, 0.0555, 0.4432], ["Ga", 0.493, 0.4325, 0.866], ["O", 0.9586, 0.6006, 0.007], ["O", 0.6233, 0.0273, 0.2745], ["O", 0.667, 0.4915, 0.1195], ["O", 0.2443, 0.5753, 0.4194], ["O", 0.6659, 0.5987, 0.8013], ["Ga", 0.7405, 0.2622, 0.6571], ["Ta", 0.9693, 0.6353, 0.1535], ["O", 0.973, 0.3529, 0.8247], ["O", 0.8006, 0.6593, 0.1824], ["O", 0.3727, 0.3422, 0.8839], ["Ta", 0.6678, 0.7801, 0.1363], ["O", 0.9241, 0.4847, 0.2427], ["O", 0.1202, 0.9294, 0.7366], ["Ga", 0.9225, 0.0759, 0.6586], ["Ga", 0.2452, 0.0542, 0.1577], ["Ga", 0.9851, 0.8646, 0.8099], ["O", 0.7647, 0.1897, 0.8056], ["O", 0.8265, 0.7367, 0.5925], ["O", 0.6204, 0.349, 0.9068], ["O", 0.1885, 0.3455, 0.7181], ["O", 0.4726, 0.4992, 0.7173], ["O", 0.384, 0.495, 0.2049], ["Ga", 0.8479, 0.0208, 0.0616], ["Ga", 0.0416, 0.4182, 0.6879], ["O", 0.1983, 0.1681, 0.5233], ["Ga", 0.4735, 0.9937, 0.9933], ["Ta", 0.318, 0.7728, 0.9259], ["O", 0.9776, 0.004, 0.1546], ["O", 0.7757, 0.8999, 0.1517], ["O", 0.4188, 0.7396, 0.3817], ["Ta", 0.0617, 0.8755, 0.2743], ["O", 0.0182, 0.0527, 0.5362], ["O", 0.1368, 0.0469, 0.9708], ["O", 0.878, 0.9378, 0.7047], ["O", 0.6384, 0.1865, 0.5821], ["O", 0.0733, 0.7844, 0.551], ["O", 0.6743, 0.7097, 0.9868], ["O", 0.4604, 0.7413, 0.817], ["O", 0.053, 0.3664, 0.539], ["Ga", 0.6746, 0.5435, 0.9688], ["Ga", 0.6487, 0.1995, 0.9322], ["Ga", 0.9892, 0.1105, 0.2711], ["Ga", 0.0743, 0.1963, 0.0329], ["O", 0.1216, 0.5843, 0.184], ["O", 0.0015, 0.7176, 0.7683], ["O", 0.8247, 0.0858, 0.297], ["O", 0.2805, 0.6442, 0.8259], ["O", 0.5492, 0.2227, 0.3225], ["O", 0.6777, 0.548, 0.3651], ["O", 0.6582, 0.8681, 0.756], ["Ga", 0.462, 0.592, 0.117], ["Ga", 0.1558, 0.0552, 0.8163], ["O", 0.5086, 0.5445, 0.9705], ["O", 0.1556, 0.8044, 0.9343], ["Ga", 0.114, 0.488, 0.4544], ["Ta", 0.9717, 0.6673, 0.5894], ["Ga", 0.2176, 0.3783, 0.8665], ["Ga", 0.1317, 0.6251, 0.7928], ["O", 0.5638, 0.6434, 0.5436], ["Ta", 0.758, 0.9309, 0.3395], ["O", 0.1865, 0.9137, 0.1528], ["O", 0.5622, 0.8918, 0.0729]]}, "run_times": ["r²SCAN and HSE06 on the channel's crystal in our DFT code (4 atoms): 11 s on 16 vCPUs (Intel Xeon).", "melt, quench and vibrations of the glass with PET-MAD, 6 runs (119 atoms): 1,304 to 4,100 s each on 4 vCPUs (AMD EPYC, Intel Xeon).", "r²SCAN relaxation of the glass in our DFT code, 6 runs (119 atoms): 457 to 924 s each on 16 vCPUs (AMD EPYC, Intel Xeon).", "levels of the glass in our DFT code, once with HSE06 and twice with dielectric-dependent PBE0, 6 runs (119 atoms): 410 to 1,255 s each on 16 vCPUs (AMD EPYC, Intel Xeon).", "melt and quench of the insulator on the channel with PET-MAD, 10 runs (296 atoms): 1,293 to 9,352 s each on 16 vCPUs (AMD EPYC).", "r²SCAN relaxation of the stack in our DFT code, 10 runs (386 atoms): 459 to 924 s each on 16 vCPUs (Intel Xeon)."]}